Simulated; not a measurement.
{"formula": "Sc4Ru3Al", "space_group": "P4/mmm", "property": "relaxed structure and formation energy", "method": {"name": "r²SCAN", "program": "dft", "known_error": "On alloys and other crystals with few anions or none in our tests, it missed measured formation enthalpies by 0.05 eV per atom and volumes by 1.5% on average. Its competing phases and elements may have used any of our builds. Put on one zero, their energies agreed within 0.13 meV per atom in nine of ten, but about one magnetic run in fifty ended in another state."}, "notes": ["A learned potential took the relaxation's first steps, and DFT finished it. No distortion of lower symmetry was looked for, except any that an order of spins or orbitals brings, so the crystal may be unstable against one.", "The hull is built from a list of measured and predicted phases of these elements, in the same method. Most of those were relaxed by a learned potential and then loosely by DFT, which in a few left the potential's cell as it was.", "In our tests the cohesive energies of 22 transition metals missed by 0.4 eV per atom on average, and a compound carries its elements' errors in proportion.", "The states at the Fermi level are averaged over about 0.1 eV.", "A label such as Ru1 counts that element's sites, in the structure's order.", "The formation energy is relative to hcp Sc (ferromagnetic in r²SCAN, unlike the real metal; the moments lower that metal by about 40 meV per Sc atom), hcp Ru and fcc Al."], "structure": {"cell": {"a": 4.553, "c": 6.565}, "sites": [["Sc", "4i", 0, 0.5, 0.2363], ["Ru", "1a", 0, 0, 0], ["Ru", "1b", 0, 0, 0.5], ["Ru", "1c", 0.5, 0.5, 0], ["Al", "1d", 0.5, 0.5, 0.5]], "relaxed_in": "r²SCAN", "before_relaxation": {"source": "a calculated one from the Alexandria database", "space_group": "P4/mmm", "cell": {"a": 4.573, "c": 6.574}, "sites": [["Sc", "4i", 0, 0.5, 0.2373], ["Ru", "1a", 0, 0, 0], ["Ru", "1b", 0, 0, 0.5], ["Ru", "1c", 0.5, 0.5, 0], ["Al", "1d", 0.5, 0.5, 0.5]]}}, "values": {"formation_energy_eV_per_atom": -0.593, "energy_above_hull_meV_per_atom": 25, "cohesive_energy_eV_per_atom": 5.42, "band_gap_eV": 0.0, "states_at_fermi_level_per_eV_per_atom": 0.6, "unenhanced_sommerfeld_coefficient_mJ_per_K2_per_mol_of_atoms": 1.41, "density_g_per_cm3": 6.22, "volume_Å3_per_atom": 17.01, "magnetic_order": "none", "dimensions_of_bonding": 3, "is_polar": false, "nearest_neighbours_Å": {"Sc–Ru": 2.76, "Sc–Al": 2.86}, "neighbours": {"Sc": "6 Ru (4 at 2.76 and 2 at 2.86 Å), 2 Al at 2.86 Å and 6 Sc (1 at 3.10, 4 at 3.22 and 1 at 3.46 Å)", "Ru1": "8 Sc at 2.76 Å and 6 Ru (4 at 3.22 and 2 at 3.28 Å)", "Ru2": "8 Sc at 2.86 Å, 4 Al at 3.22 Å and 2 Ru at 3.28 Å", "Ru3": "8 Sc at 2.76 Å, 4 Ru at 3.22 Å and 2 Al at 3.28 Å", "Al": "8 Sc at 2.86 Å and 6 Ru (4 at 3.22 and 2 at 3.28 Å)"}, "lowest_mixture_of_other_formulas": [{"formula": "Sc3Ru2", "space_group": "I4/mmm", "share_of_atoms": 0.417, "formation_energy_eV_per_atom": -0.564, "structure_is_by_analogy": true}, {"formula": "Sc6Ru5Al", "space_group": "Immm", "share_of_atoms": 0.333, "formation_energy_eV_per_atom": -0.613, "structure_is_from": "Alexandria"}, {"formula": "Sc6Ru5Al7", "space_group": "P6_3/mcm", "share_of_atoms": 0.25, "formation_energy_eV_per_atom": -0.714, "structure_is_by_analogy": true}], "energy_above_that_mixture_meV_per_atom": 25}, "notes_on_the_results": {"notes": ["Another structure of this formula, one built by analogy with a form of Sc₄Ru₃Sn, in space group R-3m, lies 22 meV per atom below the crystal. That structure has a formation energy of −0.615 eV per atom and 16.9 Å³ per atom, and is listed with 8 atoms in its primitive cell. On its own mesh of k-points, that structure's gap is zero in r²SCAN.", "The relaxed crystal is itself among the listed phases, one from Alexandria.", "No lower state came from starting with parallel spins."]}, "run_times": {"relaxation_and_ground_state": ["The learned potential PET-MAD, first guess at the structure, which DFT may not use (8 atoms): 12 s on 4 vCPUs (Intel Xeon).", "r²SCAN single point, 5 runs (8 atoms): from 6 s (256 k-points, light settings) to 22 s (256 k-points, spin-polarised, light settings) on 4 vCPUs, summing to 58 s.", "r²SCAN relaxation (8 atoms, 256 k-points, 5 steps): 12 s on 4 vCPUs (AMD EPYC).", "r²SCAN relaxation (8 atoms, 640 k-points, 4 steps): 16 s on 16 vCPUs (Intel Xeon).", "r²SCAN single point with band energies (8 atoms, 360 k-points, bands at 157 k-points): 29 s on 4 vCPUs (Intel Xeon).", "Together these used 12 vCPU-minutes."]}}